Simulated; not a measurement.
{"formula": "LaCrGe3", "space_group": "P6_3/mmc", "property": "surface energy and work function", "of": {"face": "(1 0 -1 1)", "termination": "half a plane of Cr, with La at 0.32 Å beneath it as cut"}, "method": {"name": "r²SCAN on a slab", "program": "dft", "known_error": "In our r²SCAN tests on four faces of Fe and Ni, work functions were 0.25 to 1.0 eV too low, and Fe's mean surface energy matched measurement; other magnets' are untested."}, "notes": ["Those differ slightly, which adds to the error of any difference between the runs, and can by itself fail a check.", "The slab was started in the crystal's magnetic order, and no other was tried at the face.", "The surface stress is rough: in our test on one face of a metal, it went from 0.8 to 1.9 N/m with the mesh and the thickness.", "The moments are sizes, for each element's outermost atoms, however deep those lie. Each is within a sphere whose radius is about 0.4 of its atom's shortest bond, so a change in that bond at the face changes the value by that alone.", "The cut leaves half of one plane on each side, and a face that ends in a whole plane can have very different values.", "The cut breaks 20.1 La–Ge (3.11 to 3.32 Å), 10.1 Cr–Ge (2.57 Å) and 2.0 Cr–Cr (2.95 to 3.00 Å) bonds per nm², for the two new faces together.", "The slab is bare and stoichiometric. A learned potential (PET-OMat) chose its cut and starting positions, from which r²SCAN relaxed it. A reconstruction may have been missed, and no other thickness was tried.", "The remaining notes are on the crystal's structure and ground state.", "r²SCAN puts the magnetic metals Cr, Fe and Co too low in energy beside many of their compounds, so one that has been made can seem unstable, most of all where that element is among its competing phases.", "r²SCAN can give a metal moments that are too large, or that the real one lacks, and can choose the wrong order."], "caution": "The crystal's structure or ground state is in some doubt; see the notes after the results.", "structure": {"cell": {"a": 6.2, "c": 5.946}, "sites": [["La", "2c", "1/3", "2/3", 0.25], ["Cr", "2a", 0, 0, 0], ["Ge", "6h", 0.8045, 0.609, 0.25]], "relaxed_in": "r²SCAN", "starting_structure": "a measured one from the Crystallography Open Database", "slab": {"atoms": 60, "thickness_A": 12.0, "surface_cell": {"a": 6.2, "b": 16.02, "gamma": 90.0}}}, "values": {"surface_energy_J_per_m2": 1.04, "work_function_eV": 3.25, "tensile_surface_stress_averaged_over_directions_N_per_m": 0.6, "outer_atoms_move_out_from_slab_middle_A": {"Cr": -0.34}, "moment_within_spheres_of_topmost_atoms_μB": {"Cr": 3.62}, "their_moment_within_spheres_in_the_crystal_μB": {"Cr": 2.78}}, "ground_state": {"method": "r²SCAN", "program": "dft", "energy_above_hull_meV_per_atom": 4, "magnetic_order": "antiferromagnetic"}, "notes_on_the_results": {"notes": ["Another cut of this face gives 1.11 J/m², as the mean of its two sides.", "Another cut of this face gives 1.07 J/m², as the mean of its two sides.", "The remaining notes are on the crystal's structure and ground state.", "In its magnetic order, a distortion shifts atoms by up to 0.01 Å, which is averaged out in the structure that is given."]}, "run_times": {"this_property": ["The learned potential PET-OMat, first guess at the structure, which DFT may not use (20 atoms): 10 s on 4 vCPUs (AMD EPYC).", "The learned potential PET-OMat, screening and relaxations of candidate slabs, 4 runs: from 28 s (at most 96 atoms, 1 face) to 1.7 min (at most 96 atoms, 6 faces) on 16 vCPUs, summing to 4.5 min.", "r²SCAN relaxation in a fixed cell, 5 runs (spin-polarised, cell with vacuum): from 63 s (20 atoms, 36 k-points, 5 steps) to 12 min (60 atoms, 18 k-points, 9 steps) on 16 vCPUs (AMD EPYC), summing to 26 min.", "r²SCAN single point, 8 runs (spin-polarised): from 46 s (20 atoms, 486 k-points) to 6.7 min (60 atoms, 36 k-points, cell with vacuum) on 16 vCPUs (AMD EPYC), summing to 25 min.", "r²SCAN single point, 2 runs (60 atoms, 36 k-points, spin-polarised, cell with vacuum): 2.9 to 4.0 min each on 32 vCPUs (AMD EPYC).", "r²SCAN relaxation in a fixed cell, with its SCF unconverged (40 atoms, 24 k-points, spin-polarised, cell with vacuum, 5 steps): 89 min on 16 vCPUs (AMD EPYC).", "r²SCAN relaxation in a fixed cell (40 atoms, 24 k-points, spin-polarised, cell with vacuum, 8 steps): 2.7 h on 32 vCPUs (AMD EPYC).", "Together these used 127 vCPU-hours.", "These runs were for 6 cuts of its faces together."]}}